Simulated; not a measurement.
{"formula": "Ti2GeC", "space_group": "P6_3/mmc", "property": "stiffness", "units": {"bulk modulus": "GPa", "isotropic shear modulus": "GPa", "isotropic Young's modulus": "GPa", "elastic constant C₁₁": "GPa", "elastic constant C₁₂": "GPa", "elastic constant C₁₃": "GPa", "elastic constant C₃₃": "GPa", "elastic constant C₄₄": "GPa", "elastic constant C₆₆": "GPa"}, "notes": ["The starting structure is a calculated one from the Materials Project, with 8 atoms in the primitive cell.", "A method without structure_from relaxed the crystal itself. Its time sums all of its runs on this crystal, with any search of magnetic orders. A method with structure_from starts from that ground state, whose runs its time leaves out, and so does one with relaxed_again_from, which then relaxes the crystal by its own method. Runs on elements and free atoms, which many crystals share, are mostly left out too. Machines differ, so like runs' times can differ severalfold. K-points are counted before symmetry."], "notes_on_several_methods": [{"methods": ["B3LYP", "PBE0", "r²SCAN0", "r²SCANh"], "note": "With unscreened exchange a metal's shear constants may be further off."}, {"methods": ["B3LYP", "HSE06", "HSE06+D3", "HSEsol", "PBE0", "r²SCAN0", "r²SCANh"], "note": "Those differ slightly, which adds to the error of any difference between the runs, and can by itself fail a check."}], "calculated": {"learned potentials": [{"method": "PET-MAD, Reuss's bound at 300 K, on a structure that the potential relaxed and DFT didn't", "program": "the learned potential PET-MAD", "relaxed_again_from": "r²SCAN", "calculation": "quasi-harmonic phonons in a learned potential", "values": {"bulk modulus": 131}, "details": {"bulk modulus": "and 136.1 at 0 K without vibrations"}, "vCPU_hours": 0.14, "longest_run": "The learned potential PET-MAD, relaxation, and quasi-harmonic phonons in supercells (8-atom unit cell): 1.9 min on 4 vCPUs (AMD EPYC)"}, {"method": "PET-OMAD, Reuss's bound at 300 K, on a structure that the potential relaxed and DFT didn't", "program": "the learned potential PET-OMAD", "relaxed_again_from": "r²SCAN", "calculation": "quasi-harmonic phonons in a learned potential", "values": {"bulk modulus": 149}, "details": {"bulk modulus": "and 153.7 at 0 K without vibrations"}, "vCPU_hours": 0.12, "longest_run": "The learned potential PET-OMAD, relaxation, and quasi-harmonic phonons in supercells (8-atom unit cell): 1.7 min on 4 vCPUs (AMD EPYC)"}, {"method": "PET-OMat, Reuss's bound at 300 K, on a structure that the potential relaxed and DFT didn't", "program": "the learned potential PET-OMat", "relaxed_again_from": "r²SCAN", "calculation": "quasi-harmonic phonons in a learned potential", "values": {"bulk modulus": 144}, "details": {"bulk modulus": "and 153.6 at 0 K without vibrations"}, "vCPU_hours": 0.11, "longest_run": "The learned potential PET-OMat, relaxation, and quasi-harmonic phonons in supercells (8-atom unit cell): 91 s on 4 vCPUs (AMD EPYC)"}], "the local density approximation": [{"method": "LDA", "program": "our DFT code", "structure_from": "LDA", "calculation": "small strains", "values": {"bulk modulus": 179, "isotropic shear modulus": 121, "isotropic Young's modulus": 296, "isotropic Poisson's ratio": 0.225, "elastic constant C₁₁": 324, "elastic constant C₁₂": 90.0, "elastic constant C₁₃": 115, "elastic constant C₃₃": 326, "elastic constant C₄₄": 136, "elastic constant C₆₆": 117}, "vCPU_hours": 0.82, "longest_run": "Our DFT code, LDA relaxation in a fixed cell for the elastic constants (8 atoms, 2,904 k-points, 5 steps): 88 s on 16 vCPUs (Intel Xeon)"}], "GGAs": [{"method": "AM05", "program": "VASP 6.6.1", "structure_from": "AM05", "calculation": "small strains", "values": {"bulk modulus": 169, "isotropic shear modulus": 117, "isotropic Young's modulus": 286, "isotropic Poisson's ratio": 0.218, "elastic constant C₁₁": 310, "elastic constant C₁₂": 82.7, "elastic constant C₁₃": 107, "elastic constant C₃₃": 312, "elastic constant C₄₄": 132, "elastic constant C₆₆": 114}}, {"method": "BLYP", "program": "our DFT code", "structure_from": "BLYP", "calculation": "small strains", "values": {"bulk modulus": 138, "isotropic shear modulus": 91.5, "isotropic Young's modulus": 225, "isotropic Poisson's ratio": 0.228, "elastic constant C₁₁": 258, "elastic constant C₁₂": 75.2, "elastic constant C₁₃": 78.4, "elastic constant C₃₃": 258, "elastic constant C₄₄": 93.0, "elastic constant C₆₆": 91.1}, "vCPU_hours": 0.68, "longest_run": "Our DFT code, BLYP relaxation in a fixed cell for the elastic constants (8 atoms, 2,646 k-points, 5 steps): 68 s on 16 vCPUs (AMD EPYC)"}, {"method": "PBE", "program": "our DFT code", "structure_from": "PBE", "calculation": "small strains", "values": {"bulk modulus": 155, "isotropic shear modulus": 107, "isotropic Young's modulus": 260, "isotropic Poisson's ratio": 0.22, "elastic constant C₁₁": 286, "elastic constant C₁₂": 76.4, "elastic constant C₁₃": 95.4, "elastic constant C₃₃": 288, "elastic constant C₄₄": 116, "elastic constant C₆₆": 105}, "vCPU_hours": 0.5, "longest_run": "Our DFT code, PBE relaxation in a fixed cell for the elastic constants (8 atoms, 2,904 k-points, 4 steps): 59 s on 16 vCPUs (AMD EPYC)"}, {"method": "PBEsol", "program": "our DFT code", "structure_from": "PBEsol", "calculation": "small strains", "values": {"bulk modulus": 169, "isotropic shear modulus": 116, "isotropic Young's modulus": 282, "isotropic Poisson's ratio": 0.221, "elastic constant C₁₁": 308, "elastic constant C₁₂": 83.2, "elastic constant C₁₃": 107, "elastic constant C₃₃": 310, "elastic constant C₄₄": 129, "elastic constant C₆₆": 113}, "vCPU_hours": 0.46, "longest_run": "Our DFT code, PBEsol relaxation in a fixed cell for the elastic constants (8 atoms, 2,904 k-points, 5 steps): 45 s on 16 vCPUs (AMD EPYC)"}, {"method": "PBEsol, Reuss's bound at 300 K, on the crystal relaxed again in that", "program": "Our DFT code; the learned potential PET-OMAD; the learned potential PET-MAD; the learned potential PET-OMat", "relaxed_again_from": "r²SCAN", "calculation": "quasi-harmonic phonons", "notes": ["Learned potentials only chose its wavevectors and screened its stability."], "caution": "Some of these results are doubtful; see the notes after them.", "values": {"bulk modulus": 161}, "details": {"bulk modulus": "and 167.8 at 0 K without vibrations"}, "vCPU_hours": 2.7, "longest_run": "Our DFT code, PBEsol single point (32 atoms, 64 k-points): 72 s on 16 vCPUs (Intel Xeon)", "notes_on_the_results": {"notes": ["At 100 K these wavevectors give 3.7, which may be far off, since they stand poorly for the lowest modes."]}}, {"method": "revPBE", "program": "our DFT code", "structure_from": "revPBE", "calculation": "small strains", "values": {"bulk modulus": 148, "isotropic shear modulus": 103, "isotropic Young's modulus": 250, "isotropic Poisson's ratio": 0.218, "elastic constant C₁₁": 276, "elastic constant C₁₂": 72.6, "elastic constant C₁₃": 89.6, "elastic constant C₃₃": 277, "elastic constant C₄₄": 111, "elastic constant C₆₆": 102}, "vCPU_hours": 0.67, "longest_run": "Our DFT code, revPBE relaxation in a fixed cell for the elastic constants (8 atoms, 2,904 k-points, 5 steps): 87 s on 16 vCPUs (Intel Xeon)"}, {"method": "RPBE", "program": "our DFT code", "structure_from": "RPBE", "calculation": "small strains", "values": {"bulk modulus": 146, "isotropic shear modulus": 101, "isotropic Young's modulus": 247, "isotropic Poisson's ratio": 0.217, "elastic constant C₁₁": 272, "elastic constant C₁₂": 71.3, "elastic constant C₁₃": 87.6, "elastic constant C₃₃": 273, "elastic constant C₄₄": 109, "elastic constant C₆₆": 100}, "vCPU_hours": 0.69, "longest_run": "Our DFT code, RPBE relaxation in a fixed cell for the elastic constants (8 atoms, 2,904 k-points, 4 steps): 75 s on 16 vCPUs (Intel Xeon)"}], "GGAs with dispersion forces": [{"method": "BEEF-vdW", "program": "VASP 6.6.1", "structure_from": "BEEF-vdW", "calculation": "small strains", "values": {"bulk modulus": 154, "isotropic shear modulus": 107, "isotropic Young's modulus": 260, "isotropic Poisson's ratio": 0.218, "elastic constant C₁₁": 282, "elastic constant C₁₂": 74.4, "elastic constant C₁₃": 95.6, "elastic constant C₃₃": 290, "elastic constant C₄₄": 119, "elastic constant C₆₆": 104}}, {"method": "optB86b-vdW", "program": "VASP 6.6.1", "structure_from": "optB86b-vdW", "calculation": "small strains", "values": {"bulk modulus": 163, "isotropic shear modulus": 111, "isotropic Young's modulus": 271, "isotropic Poisson's ratio": 0.223, "elastic constant C₁₁": 296, "elastic constant C₁₂": 81.1, "elastic constant C₁₃": 103, "elastic constant C₃₃": 301, "elastic constant C₄₄": 124, "elastic constant C₆₆": 107}}, {"method": "optB88-vdW", "program": "VASP 6.6.1", "structure_from": "optB88-vdW", "calculation": "small strains", "values": {"bulk modulus": 157, "isotropic shear modulus": 105, "isotropic Young's modulus": 258, "isotropic Poisson's ratio": 0.226, "elastic constant C₁₁": 285, "elastic constant C₁₂": 80.5, "elastic constant C₁₃": 97.4, "elastic constant C₃₃": 291, "elastic constant C₄₄": 115, "elastic constant C₆₆": 102}}, {"method": "PBE+D3", "program": "our DFT code", "structure_from": "PBE+D3", "calculation": "small strains", "values": {"bulk modulus": 170, "isotropic shear modulus": 118, "isotropic Young's modulus": 288, "isotropic Poisson's ratio": 0.217, "elastic constant C₁₁": 310, "elastic constant C₁₂": 82.2, "elastic constant C₁₃": 107, "elastic constant C₃₃": 317, "elastic constant C₄₄": 134, "elastic constant C₆₆": 114}, "vCPU_hours": 0.54, "longest_run": "Our DFT code, PBE+D3 relaxation in a fixed cell for the elastic constants (8 atoms, 2,904 k-points, 5 steps): 69 s on 16 vCPUs (AMD EPYC)"}, {"method": "rev-vdW-DF2", "program": "VASP 6.6.1", "structure_from": "rev-vdW-DF2", "calculation": "small strains", "values": {"bulk modulus": 161, "isotropic shear modulus": 110, "isotropic Young's modulus": 269, "isotropic Poisson's ratio": 0.223, "elastic constant C₁₁": 293, "elastic constant C₁₂": 80.3, "elastic constant C₁₃": 102, "elastic constant C₃₃": 299, "elastic constant C₄₄": 122, "elastic constant C₆₆": 107}}, {"method": "revPBE+D3", "program": "our DFT code", "structure_from": "revPBE+D3", "calculation": "small strains", "values": {"bulk modulus": 177, "isotropic shear modulus": 126, "isotropic Young's modulus": 306, "isotropic Poisson's ratio": 0.211, "elastic constant C₁₁": 323, "elastic constant C₁₂": 85.7, "elastic constant C₁₃": 110, "elastic constant C₃₃": 335, "elastic constant C₄₄": 147, "elastic constant C₆₆": 119}, "vCPU_hours": 0.84, "longest_run": "Our DFT code, revPBE+D3 relaxation in a fixed cell for the elastic constants (8 atoms, 2,904 k-points, 5 steps): 82 s on 16 vCPUs (Intel Xeon)"}, {"method": "rVV10", "program": "VASP 6.6.1", "structure_from": "rVV10", "calculation": "small strains", "values": {"bulk modulus": 150, "isotropic shear modulus": 102, "isotropic Young's modulus": 250, "isotropic Poisson's ratio": 0.222, "elastic constant C₁₁": 274, "elastic constant C₁₂": 74.2, "elastic constant C₁₃": 93.1, "elastic constant C₃₃": 281, "elastic constant C₄₄": 112, "elastic constant C₆₆": 100}}, {"method": "vdW-DF-cx", "program": "VASP 6.6.1", "structure_from": "vdW-DF-cx", "calculation": "small strains", "values": {"bulk modulus": 167, "isotropic shear modulus": 114, "isotropic Young's modulus": 279, "isotropic Poisson's ratio": 0.222, "elastic constant C₁₁": 303, "elastic constant C₁₂": 82.7, "elastic constant C₁₃": 107, "elastic constant C₃₃": 308, "elastic constant C₄₄": 129, "elastic constant C₆₆": 110}}, {"method": "vdW-DF2", "program": "VASP 6.6.1", "structure_from": "vdW-DF2", "calculation": "small strains", "values": {"bulk modulus": 130, "isotropic shear modulus": 87.3, "isotropic Young's modulus": 214, "isotropic Poisson's ratio": 0.225, "elastic constant C₁₁": 243, "elastic constant C₁₂": 69.8, "elastic constant C₁₃": 73.6, "elastic constant C₃₃": 247, "elastic constant C₄₄": 88.8, "elastic constant C₆₆": 86.7}}, {"method": "vdW-DF3-opt2", "program": "VASP 6.6.1", "structure_from": "vdW-DF3-opt2", "calculation": "small strains", "values": {"bulk modulus": 163, "isotropic shear modulus": 111, "isotropic Young's modulus": 271, "isotropic Poisson's ratio": 0.223, "elastic constant C₁₁": 296, "elastic constant C₁₂": 81.0, "elastic constant C₁₃": 103, "elastic constant C₃₃": 301, "elastic constant C₄₄": 124, "elastic constant C₆₆": 107}}], "meta-GGAs": [{"method": "LAK", "program": "VASP 6.6.1", "structure_from": "LAK", "calculation": "small strains", "values": {"bulk modulus": 161, "isotropic shear modulus": 115, "isotropic Young's modulus": 280, "isotropic Poisson's ratio": 0.211, "elastic constant C₁₁": 298, "elastic constant C₁₂": 76.9, "elastic constant C₁₃": 97.4, "elastic constant C₃₃": 312, "elastic constant C₄₄": 128, "elastic constant C₆₆": 111}}, {"method": "MS2", "program": "VASP 6.6.1", "structure_from": "MS2", "calculation": "small strains", "values": {"bulk modulus": 170, "isotropic shear modulus": 119, "isotropic Young's modulus": 289, "isotropic Poisson's ratio": 0.217, "elastic constant C₁₁": 314, "elastic constant C₁₂": 81.9, "elastic constant C₁₃": 106, "elastic constant C₃₃": 318, "elastic constant C₄₄": 131, "elastic constant C₆₆": 116}}, {"method": "OFR2", "program": "VASP 6.6.1", "structure_from": "OFR2", "calculation": "small strains", "values": {"bulk modulus": 168, "isotropic shear modulus": 113, "isotropic Young's modulus": 277, "isotropic Poisson's ratio": 0.225, "elastic constant C₁₁": 303, "elastic constant C₁₂": 84.7, "elastic constant C₁₃": 106, "elastic constant C₃₃": 314, "elastic constant C₄₄": 125, "elastic constant C₆₆": 109}}, {"method": "revTPSS", "program": "VASP 6.6.1", "structure_from": "revTPSS", "calculation": "small strains", "values": {"bulk modulus": 168, "isotropic shear modulus": 118, "isotropic Young's modulus": 286, "isotropic Poisson's ratio": 0.217, "elastic constant C₁₁": 307, "elastic constant C₁₂": 80.7, "elastic constant C₁₃": 107, "elastic constant C₃₃": 314, "elastic constant C₄₄": 134, "elastic constant C₆₆": 113}}, {"method": "r²SCAN", "program": "our DFT code", "structure_from": "r²SCAN", "calculation": "small strains", "values": {"bulk modulus": 166, "isotropic shear modulus": 114, "isotropic Young's modulus": 279, "isotropic Poisson's ratio": 0.221, "elastic constant C₁₁": 305, "elastic constant C₁₂": 82.6, "elastic constant C₁₃": 102, "elastic constant C₃₃": 315, "elastic constant C₄₄": 125, "elastic constant C₆₆": 111}, "vCPU_hours": 0.72, "longest_run": "Our DFT code, r²SCAN relaxation in a fixed cell for the elastic constants (8 atoms, 2,904 k-points, 5 steps): 69 s on 16 vCPUs (AMD EPYC)"}, {"method": "r²SCAN", "program": "VASP 6.6.1", "structure_from": "r²SCAN", "calculation": "small strains", "values": {"bulk modulus": 167, "isotropic shear modulus": 114, "isotropic Young's modulus": 279, "isotropic Poisson's ratio": 0.221, "elastic constant C₁₁": 307, "elastic constant C₁₂": 83.8, "elastic constant C₁₃": 101, "elastic constant C₃₃": 315, "elastic constant C₄₄": 124, "elastic constant C₆₆": 112}}, {"method": "r²SCAN+D3", "program": "our DFT code", "structure_from": "r²SCAN+D3", "calculation": "small strains", "values": {"bulk modulus": 173, "isotropic shear modulus": 120, "isotropic Young's modulus": 292, "isotropic Poisson's ratio": 0.22, "elastic constant C₁₁": 316, "elastic constant C₁₂": 84.9, "elastic constant C₁₃": 108, "elastic constant C₃₃": 328, "elastic constant C₄₄": 133, "elastic constant C₆₆": 115}, "vCPU_hours": 0.8, "longest_run": "Our DFT code, r²SCAN+D3 relaxation in a fixed cell for the elastic constants (8 atoms, 2,904 k-points, 5 steps): 80 s on 16 vCPUs (AMD EPYC)"}, {"method": "r²SCAN+D4", "program": "our DFT code", "structure_from": "r²SCAN+D4", "calculation": "small strains", "values": {"bulk modulus": 170, "isotropic shear modulus": 117, "isotropic Young's modulus": 285, "isotropic Poisson's ratio": 0.22, "elastic constant C₁₁": 310, "elastic constant C₁₂": 83.7, "elastic constant C₁₃": 105, "elastic constant C₃₃": 320, "elastic constant C₄₄": 128, "elastic constant C₆₆": 113}, "vCPU_hours": 1.2, "longest_run": "Our DFT code, r²SCAN+D4 relaxation in a fixed cell for the elastic constants (8 atoms, 2,904 k-points, 5 steps): 2.5 min on 16 vCPUs (Intel Xeon)"}, {"method": "r²SCAN+rVV10", "program": "our DFT code", "structure_from": "r²SCAN+rVV10", "calculation": "small strains", "values": {"bulk modulus": 170, "isotropic shear modulus": 117, "isotropic Young's modulus": 285, "isotropic Poisson's ratio": 0.221, "elastic constant C₁₁": 311, "elastic constant C₁₂": 84.1, "elastic constant C₁₃": 106, "elastic constant C₃₃": 321, "elastic constant C₄₄": 129, "elastic constant C₆₆": 113}, "vCPU_hours": 0.71, "longest_run": "Our DFT code, r²SCAN+rVV10 relaxation in a fixed cell for the elastic constants (8 atoms, 2,904 k-points, 5 steps): 67 s on 16 vCPUs (AMD EPYC)"}, {"method": "r²SCAN, Reuss's bound at 300 K", "program": "Our DFT code; the learned potential PET-OMAD; the learned potential PET-MAD; the learned potential PET-OMat", "structure_from": "r²SCAN", "calculation": "quasi-harmonic phonons", "notes": ["Learned potentials only chose its wavevectors and screened its stability."], "caution": "Some of these results are doubtful; see the notes after them.", "values": {"bulk modulus": 159}, "details": {"bulk modulus": "and 165.7 at 0 K without vibrations"}, "vCPU_hours": 6.0, "longest_run": "Our DFT code, r²SCAN single point (32 atoms, 64 k-points): 3.0 min on 16 vCPUs (Intel Xeon)", "notes_on_the_results": {"notes": ["At 100 K these wavevectors give 4.0, which may be far off, since they stand poorly for the lowest modes."]}}, {"method": "SCAN", "program": "VASP 6.6.1", "structure_from": "SCAN", "calculation": "small strains", "values": {"bulk modulus": 170, "isotropic shear modulus": 117, "isotropic Young's modulus": 286, "isotropic Poisson's ratio": 0.22, "elastic constant C₁₁": 313, "elastic constant C₁₂": 84.5, "elastic constant C₁₃": 106, "elastic constant C₃₃": 318, "elastic constant C₄₄": 129, "elastic constant C₆₆": 114}}], "hybrid functionals": [{"method": "B3LYP", "program": "our DFT code", "structure_from": "B3LYP", "calculation": "small strains in a hybrid", "notes": ["Our DFT code strained the relaxed crystal in B3LYP. Its stresses are corrected for a coarse k-mesh by runs of r²SCAN."], "values": {"bulk modulus": 154, "isotropic shear modulus": 100, "isotropic Young's modulus": 247, "isotropic Poisson's ratio": 0.233, "elastic constant C₁₁": 278, "elastic constant C₁₂": 89.9, "elastic constant C₁₃": 91.6, "elastic constant C₃₃": 285, "elastic constant C₄₄": 110, "elastic constant C₆₆": 94.0}, "vCPU_hours": 4.8, "longest_run": "Our DFT code, r²SCAN relaxation in a fixed cell for the elastic constants (8 atoms, 2,904 k-points, 4 steps): 3.6 min on 16 vCPUs (Intel Xeon)", "notes_on_the_results": {"notes": ["With 243 k-points on the coarse mesh in place of 128, the bulk and shear moduli are 154 and 103 GPa, and single strains' stiffnesses move by up to 5%."]}}, {"method": "HSE06", "program": "our DFT code", "structure_from": "HSE06", "calculation": "small strains in HSE06", "notes": ["Our DFT code strained the relaxed crystal in HSE06. Its stresses are corrected for a coarse k-mesh by runs of r²SCAN."], "values": {"bulk modulus": 173, "isotropic shear modulus": 120, "isotropic Young's modulus": 293, "isotropic Poisson's ratio": 0.219, "elastic constant C₁₁": 320, "elastic constant C₁₂": 89.5, "elastic constant C₁₃": 105, "elastic constant C₃₃": 320, "elastic constant C₄₄": 134, "elastic constant C₆₆": 116}, "vCPU_hours": 4.4, "longest_run": "Our DFT code, HSE06 single point for the elastic constants (8 atoms, 243 k-points): 1.9 min on 16 vCPUs (Intel Xeon)", "notes_on_the_results": {"notes": ["With 243 k-points on the coarse mesh in place of 128, the bulk and shear moduli are 173 and 122 GPa, and single strains' stiffnesses move by up to 4%."]}}, {"method": "HSE06+D3", "program": "our DFT code", "structure_from": "HSE06+D3", "calculation": "small strains in HSE06", "notes": ["Our DFT code strained the relaxed crystal in HSE06+D3. Its stresses are corrected for a coarse k-mesh by runs of r²SCAN+rVV10."], "values": {"bulk modulus": 194, "isotropic shear modulus": 138, "isotropic Young's modulus": 334, "isotropic Poisson's ratio": 0.213, "elastic constant C₁₁": 356, "elastic constant C₁₂": 96.9, "elastic constant C₁₃": 120, "elastic constant C₃₃": 362, "elastic constant C₄₄": 160, "elastic constant C₆₆": 130}, "vCPU_hours": 3.9, "longest_run": "Our DFT code, HSE06+D3 relaxation in a fixed cell for the elastic constants (8 atoms, 128 k-points, 5 steps): 3.7 min on 16 vCPUs (Intel Xeon)", "notes_on_the_results": {"notes": ["With 243 k-points on the coarse mesh in place of 128, the bulk and shear moduli are 194 and 140 GPa, and single strains' stiffnesses move by up to 3%."]}}, {"method": "HSEsol", "program": "our DFT code", "structure_from": "HSEsol", "calculation": "small strains in a hybrid", "notes": ["Our DFT code strained the relaxed crystal in HSEsol. Its stresses are corrected for a coarse k-mesh by runs of r²SCAN."], "values": {"bulk modulus": 183, "isotropic shear modulus": 126, "isotropic Young's modulus": 308, "isotropic Poisson's ratio": 0.219, "elastic constant C₁₁": 336, "elastic constant C₁₂": 94.0, "elastic constant C₁₃": 113, "elastic constant C₃₃": 336, "elastic constant C₄₄": 143, "elastic constant C₆₆": 121}, "vCPU_hours": 4.9, "longest_run": "Our DFT code, HSEsol relaxation in a fixed cell for the elastic constants (8 atoms, 128 k-points, 4 steps): 4.6 min on 16 vCPUs (Intel Xeon)", "notes_on_the_results": {"notes": ["With 243 k-points on the coarse mesh in place of 128, the bulk and shear moduli are 183 and 129 GPa, and single strains' stiffnesses move by up to 4%."]}}, {"method": "PBE0", "program": "our DFT code", "structure_from": "PBE0", "calculation": "small strains in a hybrid", "notes": ["Our DFT code strained the relaxed crystal in PBE0. Its stresses are corrected for a coarse k-mesh by runs of r²SCAN."], "values": {"bulk modulus": 175, "isotropic shear modulus": 121, "isotropic Young's modulus": 295, "isotropic Poisson's ratio": 0.22, "elastic constant C₁₁": 319, "elastic constant C₁₂": 90.2, "elastic constant C₁₃": 108, "elastic constant C₃₃": 328, "elastic constant C₄₄": 136, "elastic constant C₆₆": 114}, "vCPU_hours": 4.4, "longest_run": "Our DFT code, PBE0 relaxation in a fixed cell for the elastic constants (8 atoms, 128 k-points, 5 steps): 3.6 min on 16 vCPUs (Intel Xeon)", "notes_on_the_results": {"notes": ["With 243 k-points on the coarse mesh in place of 128, the bulk and shear moduli are 175 and 125 GPa, and single strains' stiffnesses move by up to 9%."]}}, {"method": "r²SCAN0", "program": "our DFT code", "structure_from": "r²SCAN0", "calculation": "small strains in a hybrid", "notes": ["Our DFT code strained the relaxed crystal in r²SCAN0. Its stresses are corrected for a coarse k-mesh by runs of r²SCAN."], "values": {"bulk modulus": 182, "isotropic shear modulus": 124, "isotropic Young's modulus": 303, "isotropic Poisson's ratio": 0.222, "elastic constant C₁₁": 329, "elastic constant C₁₂": 95.3, "elastic constant C₁₃": 113, "elastic constant C₃₃": 334, "elastic constant C₄₄": 141, "elastic constant C₆₆": 117}, "vCPU_hours": 5.9, "longest_run": "Our DFT code, r²SCAN0 relaxation in a fixed cell for the elastic constants (8 atoms, 128 k-points, 6 steps): 6.0 min on 16 vCPUs (AMD EPYC)", "notes_on_the_results": {"notes": ["With 243 k-points on the coarse mesh in place of 128, the bulk and shear moduli are 181 and 127 GPa, and single strains' stiffnesses move by up to 8%."]}}, {"method": "r²SCANh", "program": "our DFT code", "structure_from": "r²SCANh", "calculation": "small strains in a hybrid", "notes": ["Our DFT code strained the relaxed crystal in r²SCANh. Its stresses are corrected for a coarse k-mesh by runs of r²SCAN."], "values": {"bulk modulus": 172, "isotropic shear modulus": 118, "isotropic Young's modulus": 287, "isotropic Poisson's ratio": 0.222, "elastic constant C₁₁": 314, "elastic constant C₁₂": 88.6, "elastic constant C₁₃": 108, "elastic constant C₃₃": 314, "elastic constant C₄₄": 133, "elastic constant C₆₆": 113}, "vCPU_hours": 4.4, "longest_run": "Our DFT code, r²SCANh relaxation in a fixed cell for the elastic constants (8 atoms, 128 k-points, 5 steps): 4.1 min on 16 vCPUs (AMD EPYC)", "notes_on_the_results": {"notes": ["With 243 k-points on the coarse mesh in place of 128, the bulk and shear moduli are 172 and 119 GPa, and single strains' stiffnesses move by up to 3%."]}}], "the RPA": [{"method": "RPA", "program": "VASP 6.6.1; our DFT code", "structure_from": "r²SCAN", "calculation": "the RPA on the bulk modulus", "uncertainty_of_the_calculation": {"bulk modulus": 13}, "values": {"bulk modulus": 165}}]}, "without_a_value": [{"methods": ["AFQMC on the volume, on r²SCAN in our DFT code"], "why": "Our set-up doesn't run it: As it's set up here, AFQMC walks closed shells at one k-point, so it takes only an insulator without moments, and this crystal isn't one."}]}